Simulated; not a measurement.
{"formula": "Sr2Cu2CoO2Se2", "space_group": "I4/mmm", "property": "surface energy and band edges", "of": {"face": "(0 0 1)", "termination": "half a plane of Cu, with Se at 1.49 Å beneath it as cut"}, "method": {"name": "r²SCAN on a slab, with HSE06 for the band edges that are marked so", "program": "dft", "known_error": "Magnets with a gap are untested, and on ten faces of other crystals ionisation energies were on average 0.8 eV too low in r²SCAN and 0.4 eV off in HSE06, and up to 1.7 and 1.1 too low."}, "notes": ["The slab was started in the crystal's magnetic order, and no other was tried at the face.", "The band edges are the crystal's own, and leave out the face's states in the gap.", "The moments are sizes, for each element's outermost atoms, however deep those lie. Each is within a sphere whose radius is about 0.4 of its atom's shortest bond, so a change in that bond at the face changes the value by that alone.", "The cut leaves half of one plane on each side, and a face that ends in a whole plane can have very different values.", "The cut breaks 24.6 Cu–Se (2.51 Å) bonds per nm², besides 12.3 Cu–Cu (2.85 Å) contacts, for the two new faces together.", "The slab's atoms weren't shaken in DFT, so any distortion that orders the orbitals at the face may have been missed. In our tests with a U on six faces whose ions have a choice of orbitals, shaking lowered two surface energies, by 12 and 23%.", "The slab is bare and stoichiometric. A learned potential (PET-OMat) chose its cut and starting positions, from which r²SCAN relaxed it, with its middle held. A reconstruction may have been missed.", "The remaining notes are on the crystal's structure and ground state.", "r²SCAN can choose the wrong magnetic order, or give one to a crystal that really has none."], "caution": "The crystal's structure or ground state is in some doubt; see the notes after the results.", "values": {"surface_energy_J_per_m2": 0.8, "ionisation_energy_eV": 5.05, "electron_affinity_eV": 3.77, "ionisation_energy_hse06_eV": 5.57, "electron_affinity_hse06_eV": 3.34, "gap_at_face_eV": 1.17, "empty_surface_states_below_conduction_bottom_eV": 0.12, "tensile_surface_stress_averaged_over_directions_N_per_m": 0.1, "outer_atoms_move_out_from_slab_middle_A": {"Cu": -0.57}, "moment_within_spheres_of_topmost_atoms_μB": {"Co": 2.38}, "their_moment_within_spheres_in_the_crystal_μB": {"Co": 2.37}}, "structure": {"cell": {"a": 4.031, "c": 18.382}, "sites": [["Sr", "4e", 0, 0, 0.4119], ["Cu", "4d", 0, 0.5, 0.25], ["Co", "2a", 0, 0, 0], ["O", "4c", 0, 0.5, 0], ["Se", "4e", 0, 0, 0.1689]], "relaxed_in": "r²SCAN", "starting_structure": "a measured one from the Crystallography Open Database", "slab": {"atoms": 54, "thickness_A": 27.6, "surface_cell": {"a": 5.7, "b": 5.7, "gamma": 90.0}}}, "ground_state": {"method": "r²SCAN", "program": "dft", "energy_above_hull_meV_per_atom": 36, "magnetic_order": "antiferromagnetic"}, "notes_on_the_results": {"notes": ["The remaining notes are on the crystal's structure and ground state.", "Without a U, the gap in r²SCAN of a compound with moments on an open d shell can be several times too narrow."]}, "run_times": {"this_property": ["The learned potential PET-OMat, first guess at the structure, which DFT may not use (18 atoms): 9 s on 4 vCPUs (Intel Xeon).", "The learned potential PET-OMat, screening and relaxations of candidate slabs, 5 runs: from 45 s (at most 96 atoms, 1 face) to 2.0 min (at most 96 atoms, 9 faces) on 16 vCPUs, summing to 6.8 min.", "r²SCAN single point, 17 runs (spin-polarised): from 35 s (36 atoms, 9 k-points, cell with vacuum) to 27 min (108 atoms, 12 k-points, cell with vacuum) on 16 vCPUs (AMD EPYC), summing to 2.4 h.", "r²SCAN single point, 3 runs (18 atoms, spin-polarised): from 74 s (48 k-points) to 2.4 min (63 k-points) on 4 vCPUs (AMD EPYC), summing to 5.4 min.", "r²SCAN relaxation in a fixed cell, 8 runs (spin-polarised, cell with vacuum): from 72 s (54 atoms, 9 k-points, 4 steps) to 28 min (108 atoms, 6 k-points, 7 steps) on 16 vCPUs (AMD EPYC), summing to 77 min.", "r²SCAN single point with band energies, 4 runs (spin-polarised, cell with vacuum): from 4.3 min (54 atoms, 16 k-points, bands at 28 k-points) to 36 min (108 atoms, 12 k-points, bands at 17 k-points) on 16 vCPUs (AMD EPYC), summing to 88 min.", "r²SCAN single point with band energies (18 atoms, 36 k-points, bands at 1 k-point, spin-polarised): 29 s on 4 vCPUs (AMD EPYC).", "HSE06 single point with band energies (18 atoms, 36 k-points, bands at 2 k-points, spin-polarised): 1.9 min on 16 vCPUs (AMD EPYC).", "HSE06 single point, with its SCF unconverged, 5 runs (4 k-points, spin-polarised, cell with vacuum): from 12 min (54 atoms) to 70 min (72 atoms) on 32 vCPUs, summing to 2.5 h.", "HSE06 single point, with its SCF unconverged (36 atoms, 9 k-points, spin-polarised, cell with vacuum): 7.5 min on 16 vCPUs (AMD EPYC).", "HSE06 single point (36 atoms, 9 k-points, spin-polarised, cell with vacuum): 3.2 h on 16 vCPUs (AMD EPYC).", "HSE06 single point, unfinished (54 atoms, 4 k-points, spin-polarised, cell with vacuum): 5.0 h on 32 vCPUs (AMD EPYC).", "Together these used 379 vCPU-hours.", "These runs were for 4 cuts of its faces together."]}}